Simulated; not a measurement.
{"formula": "Rb2MnGeI6", "space_group": "P1", "property": "Bader charges", "method": {"name": "r²SCAN+U+rVV10 (U = 1.7 eV on Mn), with Bader's analysis of the density", "program": "our DFT code", "known_error": "In our tests on over 100 crystals, our DFT code's and VASP's mean charges of an element differed by 0.01 e in the median, and by about 0.3 e at most, in perchlorates, where our DFT code's match a calculation with all the electrons."}, "notes": ["Sites are numbered by element in the order of the structure's list, and are given only where an element's atoms differ by 0.05 e or more.", "A Bader charge is not an oxidation state: in a salt it's usually smaller, and in an alloy it also counts how the atoms share the space.", "Our own script averages the atoms' charges, and gives any maximum of the density on a bond between two like atoms of a non-metal or metalloid to those atoms.", "The values leave out spin–orbit coupling.", "The remaining notes are on the crystal's structure and ground state.", "In our tests on five chlorides and bromides, the gap in r²SCAN with a U was up to 1.5 eV too narrow.", "With spin–orbit coupling a gap in r²SCAN+U+rVV10 is usually too narrow, so it needn't be nearer the real one than the gap without.", "r²SCAN+U+rVV10 can choose the wrong magnetic order, or give one to a crystal that really has none."], "caution": "The crystal's structure or ground state is in some doubt; see the notes after the results.", "structure": {"cell": {"a": 7.909, "b": 8.165, "c": 8.427, "alpha": 60.93, "beta": 78.71, "gamma": 62.92}, "sites": [["Rb", "1a", 0, 0, 0], ["Rb", "1a", 0.3685, 0.157, 0.3443], ["Mn", "1a", 0.579, 0.7472, 0.0007], ["Ge", "1a", 0.1186, 0.6012, 0.6375], ["I", "1a", 0.3997, 0.7311, 0.7742], ["I", "1a", 0.422, 0.5991, 0.3289], ["I", "1a", 0.5072, 0.1385, 0.9061], ["I", "1a", 0.8765, 0.0073, 0.4559], ["I", "1a", 0.9608, 0.515, 0.0059], ["I", "1a", 0.9431, 0.4416, 0.5442]], "relaxed_in": "r²SCAN+U+rVV10 (U = 1.7 eV on Mn)", "starting_structure": "a calculated one from the Alexandria database"}, "values": {"mean_charges_e": {"Rb": 0.85, "Mn": 1.14, "Ge": 0.75, "I": -0.6}, "charges_of_unlike_sites_e": {"I1": -0.66, "I2": -0.64, "I3": -0.67, "I4": -0.53, "I5": -0.58, "I6": -0.51}, "mean_basin_volumes_Å3": {"Rb": 31.6, "Mn": 16.1, "Ge": 21.0, "I": 53.2}}, "ground_state": {"method": "r²SCAN+U+rVV10", "program": "our DFT code", "energy_above_hull_meV_per_atom": 40, "magnetic_order": "antiferromagnetic"}, "notes_on_the_results": {"notes": ["The remaining notes are on the crystal's structure and ground state.", "The spins lie 7.9 Å or more apart and hardly couple, so they would be paramagnetic at all but the lowest temperatures.", "The ground state's band edges weren't searched for again with spin–orbit coupling, so its gap with that may be too wide."]}, "run_times": {"this_property": ["Our DFT code, r²SCAN+U+rVV10 single point with Bader charges (20 atoms, 60 k-points, spin-polarised): 2.7 min on 16 vCPUs (Intel Xeon)."]}}